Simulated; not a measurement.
{"formula": "Na2O2·8H2O", "space_group": "C2/c", "property": "band gap under pressure", "method": {"name": "r²SCAN+rVV10, from cells of slightly less and more volume with the shape and atoms relaxed, at 0 K", "program": "dft", "known_error": "In our tests of r²SCAN on nine mostly stiff crystals without moments, the gap's dE/d ln V was on average 1.0 eV from the measured one and its dE/dP 7 meV per GPa, though a soft crystal's error per GPa can be many times that."}, "notes": ["Its molecules, chains or layers are only weakly bound to one another, so the modulus, and any slope per GPa, is rough.", "The remaining notes are on the crystal's structure and ground state.", "The gap in r²SCAN+rVV10 is typically 20 to 30% too narrow, by our tests."], "structure": {"cell": {"a": 14.143, "b": 6.391, "c": 11.007, "beta": 118.22}, "sites": [["Na", "8f", 0.2014, 0.0057, 0.432], ["O", "8f", 0.0192, 0.4772, 0.6983], ["O", "8f", 0.0419, 0.1622, 0.4164], ["O", "8f", 0.1118, 0.1264, 0.7043], ["O", "8f", 0.1449, 0.3035, 0.014], ["O", "8f", 0.2128, 0.3403, 0.3438], ["H", "8f", 0.0215, 0.3075, 0.3754], ["H", "8f", 0.0542, 0.0202, 0.6655], ["H", "8f", 0.0688, 0.174, 0.5157], ["H", "8f", 0.0766, 0.2616, 0.7087], ["H", "8f", 0.081, 0.3689, 0.9347], ["H", "8f", 0.1195, 0.2585, 0.0771], ["H", "8f", 0.1441, 0.4135, 0.2855], ["H", "8f", 0.2375, 0.1308, 0.6923]], "relaxed_in": "r²SCAN+rVV10", "starting_structure": "a calculated one from the Materials Project"}, "values": {"gap_slope_with_pressure_meV_per_GPa": 196, "gap_slope_with_log_volume_eV": -5.65, "least_direct_gap_slope_with_log_volume_eV": -5.7, "hydrostatic_bulk_modulus_GPa": 28.8}, "ground_state": {"method": "r²SCAN+rVV10", "program": "dft", "energy_above_hull_meV_per_atom": 16, "band_gap_eV": 4.31, "magnetic_order": "none"}, "notes_on_the_results": {"notes": ["With 2% less and more volume (steps of 0.02 in ln V), and the shape and atoms relaxed, the pressure changes by +0.61 and −0.54 GPa, which is a bulk modulus of 28.8 GPa. Each 1% of volume changes a by 0.24%, b by 0.22% and c by 0.62%, and the angles too.", "The r²SCAN+rVV10 gap changes by +114 meV when squeezed and by −112 meV when stretched, so dE/d ln V is −5.65 eV and dE/dP is 196.3 meV per GPa.", "The least direct gap changes by +115 meV when squeezed and by −113 meV when stretched, so its dE/d ln V is −5.70 eV and its dE/dP is 198.0 meV per GPa."]}, "run_times": {"this_property": ["r²SCAN+rVV10 relaxation in a fixed cell, 9 runs (56 atoms, 100 k-points): from 19 s (1 step) to 59 s (6 steps) on 16 vCPUs (Intel Xeon), summing to 5.2 min.", "r²SCAN+rVV10 single point with band energies, 3 runs (56 atoms, bands at 28 k-points): from 9 s (30 k-points) to 15 s (24 k-points) on 16 vCPUs (Intel Xeon), summing to 35 s.", "Together these used 92 vCPU-minutes."]}}